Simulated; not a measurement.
{"formula": "Co(C4H6N8)(N3)2", "space_group": "P-1", "property": "surface energy and band edges", "of": {"face": "(0 0 1)", "terminations": ["N, with N at 0.27 Å, N at 0.50 Å and Co at 1.32 Å beneath it as cut", "N, with H at 0.42 Å beneath it as cut"]}, "method": {"name": "r²SCAN+rVV10 on a slab, with HSE06 for the band edges that are marked so", "program": "dft", "known_error": "Magnets with a gap are untested, and on ten faces of other crystals ionisation energies were on average 0.8 eV too low in r²SCAN and 0.4 eV off in HSE06, and up to 1.7 and 1.1 too low."}, "notes": ["The slab was started in the crystal's magnetic order, and no other was tried at the face.", "Layers, chains or molecules can stay where the learned potential left them, with forces under the limit, so the outer atoms' moves are unsure.", "The moments are sizes, for each element's outermost atoms, however deep those lie. Each is within a sphere whose radius is about 0.4 of its atom's shortest bond, so a change in that bond at the face changes the value by that alone.", "The cut parts a slightly buckled plane of atoms, and a face that ends in the whole plane can have very different values.", "The cut breaks 3.2 Co–N (2.09 Å) bonds per nm², for the two new faces together.", "The slab's two sides differ, so its energy and stress are their means, and any pair of numbers is in the order of the terminations.", "The slab's atoms weren't shaken in DFT, so any distortion that orders the orbitals at the face may have been missed. In our tests with a U on six faces whose ions have a choice of orbitals, shaking lowered two surface energies, by 12 and 23%.", "The slab is bare and stoichiometric. A learned potential (PET-OMat) chose its cut and starting positions, from which r²SCAN+rVV10 relaxed it, with its middle held. A reconstruction may have been missed.", "The remaining notes are on the crystal's structure and ground state.", "r²SCAN makes azides too stable beside N₂. So an azide can seem stable though the real one would release energy by giving off N₂.", "Without a U, the gap in r²SCAN+rVV10 of a compound with moments on an open d shell can be several times too narrow.", "r²SCAN+rVV10 can choose the wrong magnetic order, or give one to a crystal that really has none."], "caution": "Some of these results are doubtful; see the notes after them.", "structure": {"cell": {"a": 5.238, "b": 5.933, "c": 8.521, "alpha": 70.73, "beta": 89.6, "gamma": 83.48}, "sites": [["Co", "1a", 0, 0, 0], ["C", "2i", 0.069, 0.3762, 0.5089], ["C", "2i", 0.0856, 0.2375, 0.2589], ["N", "2i", 0.0323, 0.7094, 0.6165], ["N", "2i", 0.0853, 0.8356, 0.8206], ["N", "2i", 0.2704, 0.2469, 0.8979], ["N", "2i", 0.2805, 0.7467, 0.6204], ["N", "2i", 0.292, 0.7667, 0.1642], ["N", "2i", 0.3096, 0.8221, 0.7439], ["N", "2i", 0.4892, 0.2354, 0.8692], ["H", "2i", 0.0376, 0.2512, 0.6314], ["H", "2i", 0.2742, 0.3823, 0.4891], ["H", "2i", 0.2866, 0.2457, 0.2315]], "relaxed_in": "r²SCAN+rVV10", "starting_structure": "a measured one from the Crystallography Open Database", "slab": {"atoms": 150, "thickness_A": 24.1, "surface_cell": {"a": 7.46, "b": 8.35, "gamma": 97.2}}}, "values": {"mean_surface_energy_J_per_m2": 0.35, "ionisation_energy_eV": [6.13, 5.62], "electron_affinity_eV": [4.84, 4.33], "ionisation_energy_hse06_eV": [7.24, 6.56], "electron_affinity_hse06_eV": [3.74, 3.06], "mean_tensile_surface_stress_averaged_over_directions_N_per_m": 0.0, "outer_atoms_move_out_from_slab_middle_A": [{"N": -0.26}, {"N": 0.0}], "moment_within_spheres_of_topmost_atoms_μB": [{"Co": 2.33}, {"Co": 2.46}], "their_moment_within_spheres_in_the_crystal_μB": [{"Co": 2.46}, {"Co": 2.46}]}, "ground_state": {"method": "r²SCAN+rVV10", "program": "dft", "energy_above_hull_meV_per_atom": 369, "magnetic_order": "antiferromagnetic"}, "notes_on_the_results": {"notes": ["Relaxing moves N atoms by up to 1.1 Å, so the values are of a face that has rearranged, and may no longer end as it was cut.", "The remaining notes are on the crystal's structure and ground state.", "Its volume ends 6% smaller than in the measured structure from which it began. The calculation leaves out thermal and zero-point expansion."]}, "run_times": {"this_property": ["The learned potential PET-OMat, first guess at the structure, which DFT may not use (50 atoms): 27 s on 4 vCPUs (AMD EPYC).", "The learned potential PET-OMat, screening and relaxations of candidate slabs, 6 runs: from 11 s (at most 96 atoms) to 30 min (at most 200 atoms, 13 faces) on 16 vCPUs (AMD EPYC), summing to 57 min.", "r²SCAN+rVV10 relaxation in a fixed cell, 6 runs (spin-polarised, cell with vacuum): from 3.6 min (150 atoms, 4 k-points, 8 steps) to 6.5 min (100 atoms, 6 k-points, 22 steps) on 16 vCPUs (AMD EPYC), summing to 30 min.", "r²SCAN+rVV10 single point, 14 runs (spin-polarised): from 20 s (50 atoms, 28 k-points) to 4.8 min (250 atoms, 4 k-points, cell with vacuum) on 16 vCPUs (AMD EPYC), summing to 25 min.", "r²SCAN+rVV10 single point with band energies, 4 runs (spin-polarised): from 18 s (50 atoms, 18 k-points, bands at 1 k-point) to 5.8 min (250 atoms, 4 k-points, bands at 14 k-points, cell with vacuum) on 16 vCPUs (AMD EPYC), summing to 15 min.", "HSE06 single point with band energies (50 atoms, 18 k-points, bands at 4 k-points, spin-polarised): 2.5 min on 16 vCPUs (AMD EPYC).", "HSE06 single point, 3 runs (spin-polarised, cell with vacuum): from 4.1 min (100 atoms, 4 k-points) to 8.0 min (150 atoms, 2 k-points) on 16 vCPUs, summing to 19 min.", "Together these used 40 vCPU-hours.", "These runs were for 3 cuts of its faces together."]}}